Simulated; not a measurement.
{"material": "amorphous As₁₃Se₅₆S₃₁", "family": "infrared chalcogenide glasses", "design": {"base": "Se", "second": "As", "second_percent": 13, "third": "S", "third_percent": 31, "fourth": null, "fourth_percent": 0}, "nominal_atomic_percent": {"As": 13.0, "S": 31.0, "Se": 56.0}, "method": "One cell of this glass, which learned potentials quenched from the melt and DFT then relaxed. One cell's values scatter about the glass's. The melts were cooled under a load, which was chosen to bring six trial glasses near their measured densities. So fast a quench leaves more disorder than a real glass has, and the composition may really crystallise or unmix. VASP then calculated the cells in r²SCAN+rVV10 at one k-point, without spin. A cell counts as relaxed if no force is over 0.15 eV/Å. A learned potential proposes how the ions follow a strain or a field, and directions in which it slides are pinned. That can leave one cell's modulus a fifth too high. The moduli are Voigt's averages, an upper bound. Neighbours are counted within 0.4 Å of the sum of their covalent radii but not across four-membered rings, and their means are over the atoms. The mean bond length averages each kind of bond's median. The formation energy is from the elements' crystals and molecules, whose runs had their own cutoff and k-meshes, with no correction. The electrons' responses are plain r²SCAN's. The spectrum is of independent electrons on a finer mesh, with the empty bands raised by HSE06's shift. Tauc's line is fitted where α is 100,000 to 400,000 per cm. The index is at 1550 nm, from that spectrum alone. The index leaves out the defects' absorption, below the Tauc gap or under 0.25 eV in r²SCAN. A nearly gapless cell's index can be a fifth from the others'.", "check_against_measurements": {"summary": "Against measurements on chalcogenide films and glasses, this method's mean error, and its root-mean-square error in a change, were: density 3% low and 4% (32 cases, and 1 with no value); Young's modulus 14% low and 20% (32 cases); index 7% high and 11% (18 cases); dielectric constant κ 4% high and 24% (8 cases, and 2 with no value); Tauc gap 22% low and 29% (27 cases). Over amorphous materials of all sorts, they were 1% high and 2% for 50 bond lengths, and 1% high and 13% for 53 coordination numbers. Between like materials the Tauc gap did no better than predicting no change. There were too few cases to judge dielectric constant κ. No formation energy or thermal conductivity was compared.", "properties": {"density": {"bar": "met", "least_change_taken_as_resolved": "10%"}, "Young's modulus": {"bar": "missed, with an error in a change of 20%, against a bar of 13% and 44% for predicting no change", "least_change_taken_as_resolved": "22%"}, "refractive index": {"bar": "missed, with an error in a change of 11%, against a bar of 3.5% and 22% for predicting no change", "least_change_taken_as_resolved": "13%"}, "mean bond length": {"bar": "missed, with an error in a change of 2.7% among films, against a bar of 2% and 22% for predicting no change", "least_change_taken_as_resolved": "4%"}, "mean coordination number": {"bar": "missed, with an error in a change of 13% (15% among films), against a bar of 10% and 69% for predicting no change", "least_change_taken_as_resolved": "17%"}}, "failed": {"Tauc gap, between like materials": "an error in a change of 29%, against a bar of 9% and 24% for predicting no change"}}, "atoms_in_the_cell": {"As": 14, "S": 32, "Se": 58}, "density_g_per_cm3": 3.579, "youngs_modulus_gpa": 8.793, "mean_coordination": 2.135, "mean_bond_length_angstrom": 2.297, "formation_energy_ev_per_atom": 0.052, "static_dielectric_constant": 7.126, "refractive_index": 2.453, "tauc_gap_ev": 1.716, "bulk_modulus_gpa": 9.425, "shear_modulus_gpa": 3.27, "electronic_dielectric_constant": 6.011, "hse06_gap_between_levels_at_gamma_ev": 2.163, "failures": [], "structure_from_the_learned_potential": {"cubic_cell_side_angstrom": 14.503, "positions_angstrom": {"As": [[0.494, 3.232, 3.147], [13.631, 11.625, 5.626], [13.801, 12.841, 12.887], [4.229, 12.325, 5.225], [6.944, 10.281, 4.14], [5.353, 7.37, 7.213], [10.454, 10.884, 11.966], [9.527, 5.619, 5.812], [13.625, 9.968, 9.032], [7.801, 9.546, 13.918], [2.46, 5.49, 6.025], [9.042, 2.264, 5.247], [1.49, 10.764, 11.608], [10.39, 14.127, 12.297]], "S": [[8.825, 4.449, 2.592], [10.314, 12.099, 4.224], [0.16, 7.059, 11.516], [4.436, 1.043, 8.639], [11.335, 0.673, 3.474], [3.517, 12.206, 7.389], [4.272, 14.265, 2.076], [12.542, 4.334, 6.901], [7.24, 0.272, 10.919], [11.496, 7.882, 10.801], [8.802, 3.777, 6.924], [11.822, 13.273, 3.26], [4.978, 7.031, 13.491], [3.469, 13.97, 0.28], [7.224, 12.025, 6.798], [13.833, 8.779, 7.096], [7.771, 2.839, 14.244], [5.918, 5.671, 5.792], [14.306, 2.152, 10.459], [2.232, 12.035, 4.09], [8.201, 10.55, 11.94], [10.457, 12.688, 10.558], [11.82, 9.098, 3.788], [1.326, 10.166, 9.427], [3.876, 3.186, 3.22], [13.406, 8.086, 0.821], [13.752, 11.297, 1.82], [2.342, 2.501, 2.07], [11.589, 4.847, 5.165], [8.698, 7.775, 8.468], [6.824, 2.074, 4.994], [0.577, 9.936, 5.945]], "Se": [[8.054, 14.183, 12.911], [10.523, 3.481, 1.662], [9.52, 0.27, 6.637], [7.371, 14.136, 7.352], [9.559, 9.88, 8.375], [10.761, 12.341, 13.924], [11.551, 2.4, 7.49], [1.778, 4.516, 8.171], [9.958, 1.195, 1.722], [0.391, 9.366, 1.715], [13.705, 10.495, 12.433], [10.43, 6.607, 7.839], [5.392, 11.788, 12.861], [10.08, 6.691, 13.913], [10.112, 10.438, 2.831], [0.291, 12.835, 0.683], [2.92, 5.96, 9.624], [3.64, 8.043, 12.048], [13.057, 6.493, 10.053], [9.711, 6.905, 11.606], [4.55, 11.389, 10.705], [5.855, 10.857, 2.109], [7.246, 4.607, 0.883], [7.682, 8.003, 3.67], [7.696, 11.552, 0.799], [10.077, 8.963, 0.028], [12.993, 12.033, 7.943], [0.256, 2.469, 14.253], [5.795, 6.629, 3.819], [3.524, 11.766, 14.276], [2.787, 14.254, 7.636], [3.054, 7.692, 6.728], [12.657, 1.683, 13.575], [6.864, 0.07, 4.039], [4.694, 9.959, 4.981], [4.092, 1.61, 12.325], [3.429, 2.312, 10.051], [13.406, 0.978, 7.254], [0.799, 13.363, 5.094], [6.474, 0.345, 1.771], [1.162, 5.346, 12.366], [5.58, 5.073, 12.746], [1.011, 5.602, 3.006], [7.545, 10.978, 8.727], [12.479, 2.773, 11.486], [4.987, 9.078, 10.402], [0.052, 4.781, 14.438], [8.781, 1.469, 9.96], [1.286, 2.688, 5.39], [13.859, 0.233, 9.446], [0.363, 6.274, 5.144], [12.116, 7.368, 2.59], [3.497, 1.941, 5.008], [8.597, 3.675, 10.775], [9.486, 3.402, 12.921], [5.186, 5.777, 9.091], [1.355, 13.184, 11.627], [3.762, 3.555, 13.463]]}}, "structure_relaxed_by_dft": {"cubic_cell_side_angstrom": 14.561, "positions_angstrom": {"As": [[0.381, 3.063, 3.163], [13.685, 11.603, 5.704], [13.831, 12.862, 13.256], [4.208, 12.553, 5.396], [6.93, 10.537, 4.185], [5.286, 7.406, 7.183], [10.583, 10.849, 12.208], [9.482, 5.401, 5.815], [13.775, 10.019, 9.164], [7.92, 9.567, 14.09], [2.355, 5.512, 5.961], [8.931, 1.991, 5.31], [1.544, 11.065, 11.701], [10.563, 14.079, 12.651]], "S": [[9.373, 4.457, 2.595], [10.334, 12.152, 4.32], [0.2, 7.071, 11.292], [4.568, 1.411, 8.584], [11.448, 0.648, 3.543], [3.45, 12.524, 7.545], [4.269, 14.487, 1.852], [12.482, 4.165, 6.964], [7.469, 14.519, 10.871], [11.591, 7.913, 10.718], [8.543, 3.591, 6.861], [11.928, 13.293, 3.446], [4.626, 7.4, 13.52], [3.487, 14.09, 0.068], [7.068, 11.869, 7.161], [14.105, 8.793, 7.253], [7.864, 2.961, 14.411], [5.889, 5.774, 5.699], [14.332, 2.059, 10.16], [2.243, 12.206, 4.228], [8.31, 10.626, 12.131], [10.682, 12.753, 10.871], [11.86, 9.082, 3.971], [1.387, 10.53, 9.504], [3.734, 3.326, 3.218], [13.468, 8.134, 0.988], [13.935, 11.273, 2.094], [2.285, 2.529, 2.032], [11.527, 4.554, 5.195], [8.678, 7.728, 8.305], [6.759, 1.64, 4.864], [0.69, 10.032, 6.106]], "Se": [[8.137, 14.426, 12.941], [10.861, 3.401, 1.442], [9.336, 0.055, 6.829], [7.169, 13.999, 7.529], [9.784, 9.698, 7.991], [10.829, 12.211, 14.233], [11.518, 2.252, 7.615], [1.714, 4.536, 8.141], [10.212, 1.154, 1.676], [0.446, 9.327, 1.94], [13.9, 10.529, 12.621], [10.244, 6.258, 7.958], [5.509, 11.797, 12.947], [10.092, 6.747, 13.864], [10.192, 10.434, 3.015], [0.429, 12.791, 0.916], [2.852, 6.032, 9.534], [3.5, 8.171, 11.758], [13.095, 6.474, 9.924], [9.797, 6.989, 11.533], [4.745, 11.538, 10.722], [5.844, 10.95, 2.104], [7.511, 4.613, 1.174], [7.773, 8.261, 3.885], [7.761, 11.591, 0.88], [10.233, 8.99, 0.035], [12.901, 11.939, 8.021], [0.319, 2.585, 14.091], [5.89, 6.859, 3.784], [3.578, 11.868, 14.272], [2.923, 0.092, 7.7], [2.996, 7.733, 6.633], [12.835, 1.661, 13.4], [7.105, 14.33, 3.698], [4.699, 10.184, 5.083], [4.578, 1.938, 12.331], [3.562, 2.494, 10.158], [13.132, 0.655, 7.131], [0.699, 13.435, 5.182], [6.492, 0.368, 1.563], [1.199, 5.403, 12.255], [5.661, 5.561, 13.031], [0.7, 5.483, 2.993], [8.112, 10.971, 8.935], [12.485, 2.565, 11.234], [5.087, 9.217, 10.381], [0.037, 4.887, 14.329], [8.52, 1.65, 9.862], [1.192, 2.593, 5.387], [14.014, 0.052, 9.315], [0.211, 6.227, 5.15], [12.185, 7.379, 2.728], [3.5, 2.029, 4.966], [7.836, 3.635, 10.875], [9.233, 3.676, 12.766], [5.132, 5.754, 9.014], [1.16, 13.486, 11.834], [3.99, 3.792, 13.501]]}}, "run_times": ["melt and quench on a learned NEP in LAMMPS, and an anneal on PET-MAD-S 1.6, 6 runs (96 to 104 atoms): 1,186 to 1,698 s each on 4 vCPUs (AMD EPYC).", "r²SCAN+rVV10 relaxation in VASP, 6 runs (96 to 104 atoms): 786 to 2,395 s each on 16 vCPUs (AMD EPYC, Intel Xeon).", "r²SCAN response to a field in VASP, 3 runs (96 to 104 atoms): 958 to 2,247 s each on 16 vCPUs (AMD EPYC, Intel Xeon).", "r²SCAN+rVV10 force constants in VASP, 3 runs (96 to 104 atoms): 503 to 1,026 s each on 16 vCPUs (AMD EPYC, Intel Xeon).", "r²SCAN+rVV10 elastic constants in VASP, 6 runs (96 to 104 atoms): 847 to 1,847 s each on 16 vCPUs (AMD EPYC, Intel Xeon).", "HSE06 levels in VASP, 4 runs (96 to 104 atoms): 176 to 286 s each on 16 vCPUs (AMD EPYC, Intel Xeon).", "r²SCAN optical spectrum in VASP, 4 runs (96 to 104 atoms): 466 to 1,020 s each on 16 vCPUs (AMD EPYC).", "r²SCAN response to a field in VASP, with no result: 144 s on 16 vCPUs (AMD EPYC)."]}